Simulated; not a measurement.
{"formula": "MoCoIr2", "space_group": "Ama2", "property": "Mössbauer parameters", "of": {"nucleus": "193Ir"}, "method": {"name": "r²SCAN", "program": "dft", "known_error": "These runs use the DFT code's usual PAW data, as the ground state did."}, "notes": ["The hyperfine field rests on the calculated magnetic order, leaves out its orbital and dipolar parts, which can be as large, and isn't given as a value. It has hardly been tested at this nucleus, and may be several times off.", "Spin–orbit coupling is left out, which can move the gradients at and beside Ir. In our tests it moved some heavy elements' by next to nothing, and Bi's in Bi₂Se₃ by over half.", "The gradients are those of the magnetic state, whose order, uneven filling of the orbitals or slight distortion can give a site a gradient or an asymmetry that the structure's symmetry forbids.", "Where the asymmetry is near 1, the signs and Vzz's axis say little.", "A range runs over a site's atoms, which the magnetic state makes differ.", "The remaining notes are on the crystal's structure and ground state.", "r²SCAN puts the magnetic metals Cr, Fe and Co too low in energy beside many of their compounds, so one that has been made can seem unstable, most of all where that element is among its competing phases.", "r²SCAN can give a metal moments that are too large, or that the real one lacks, and can choose the wrong order."], "values": {"sites": {"Ir1": {"isomer_shift_mm_per_s": {"from": 0.91, "to": 0.94}, "quadrupole_splitting_mm_per_s": 1.21, "Vzz_1e21_V_per_m2": 7.63, "asymmetry": {"from": 0.38, "to": 0.49}, "contact_hyperfine_field_T": null}, "Ir2": {"isomer_shift_mm_per_s": {"from": 0.94, "to": 0.97}, "quadrupole_splitting_mm_per_s": {"from": 1.18, "to": 1.29}, "Vzz_1e21_V_per_m2": 7.2, "asymmetry": {"from": 0.67, "to": 0.98}, "contact_hyperfine_field_T": null}}, "mean_isomer_shift_mm_per_s": 0.94}, "structure": {"cell": {"a": 4.33, "b": 9.387, "c": 5.377}, "sites": [["Mo", "4b", 0.25, 0.1657, 0], ["Co", "4b", 0.25, 0.4191, 0.2616], ["Ir", "4b", 0.25, 0.1642, 0.5145], ["Ir", "4b", 0.25, 0.4194, 0.7563]], "relaxed_in": "r²SCAN", "starting_structure": "a calculated one from the Open Quantum Materials Database"}, "ground_state": {"method": "r²SCAN", "program": "dft", "energy_above_hull_meV_per_atom": 53, "magnetic_order": "antiferromagnetic"}, "notes_on_the_results": {"notes": ["The parameters are for atoms at rest. Velocities are for the γ ray of 73 keV. The splitting has the sign of eQVzz, for the ground level's tabulated quadrupole moment Q of +751 mb (Stone, IAEA, INDC(NDS)-0833, 2021). A site's number counts its element's sites in the structure's order.", "At Ir1 the calculation gives a contact hyperfine field of size 14.7 to 17.1 T.", "At Ir2 the asymmetry is so near 1 that the quadrupole splitting and Vzz have no sign.", "At Ir2 the calculation gives a contact hyperfine field of size 6.7 to 10.9 T.", "By Löwdin's projections in the DFT code, Ir1's d orbitals hold 7.91 electrons, and dxy + dx²−y² − (dxz + dyz)/2 − dz² is −0.07, with z along the axis of Vzz; Ir2's d orbitals hold 7.86 electrons, and dxy + dx²−y² − (dxz + dyz)/2 − dz² is −0.06, with z along the axis of Vzz. These counts move charge from anions to cations, so they compare only between sites with like neighbours, and to about 0.03 electron. A positive imbalance makes Vzz more positive, but uneven p orbitals, which aren't counted, often outweigh it.", "The isomer shift is against Ir metal, from the density at the nucleus by a straight line that is fitted to the measured shifts of 7 sites. So few sites make the known error itself unsure, and five of them are complex ions, which we calculated in salts of our own choice."]}, "run_times": {"this_property": ["r²SCAN single point with electric field gradients (32 atoms, 240 k-points, spin-polarised): 7.3 min on 16 vCPUs (Intel Xeon).", "r²SCAN single point with electric field gradients on a coarser k-mesh as a check (32 atoms, 126 k-points, spin-polarised): 3.5 min on 16 vCPUs (Intel Xeon).", "r²SCAN single point (32 atoms, 216 k-points, spin-polarised): 6.6 min on 16 vCPUs (Intel Xeon).", "Together these used 4.6 vCPU-hours."]}}